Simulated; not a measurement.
{"formula": "Ag2HgGeTe2S2", "space_group": "Fmm2", "property": "orbital make-up of the electronic states", "method": {"name": "r²SCAN+rVV10, with Löwdin's projections of the states", "program": "our DFT code", "known_error": "In our tests on 61 crystals, our DFT code and VASP agreed within 0.05 eV on a centre and 1 point on a share nine times in ten, but another choice of orbitals often changes a share by 10 to 60% of itself, and typically moves a centre by 0.1 eV, or by 0.3 for an early metal's d and 0.7 for a metal's p."}, "notes": ["Our DFT code projects the states on free atoms' orbitals, made orthogonal by Löwdin's method, and our own script averages over energy, so counts and shares are approximate.", "A shell's centre is the mean energy of the middle 80% of its filled states, over all its element's atoms, and its marks are the means around their 10% and 90% points. Its count includes its share of the bonds, so a formally empty shell has one too.", "Energies are from the Fermi level, and states are counted down to −12 eV, or −17 for Hg 5d, Ge 4s, Ge 4p, Te 5s, Te 5p and S 3p. A shell may have gaps between its marks, so its centre is a mean and needn't be a level. Weight in a distant band can pull a mark far out, and the centre too.", "Densities of states are of both spins, and are converged to about 5%, except beside narrow peaks and in dips. Those at the Fermi level are averaged over about 0.1 eV, so beside a steep edge they take in its tail.", "The rest of the states lies in shells that aren't named, such as most elements' outer s, or in no orbital, as between the atoms. Most metals' empty p shells aren't projected on, so their neighbours' counts and shares take in part of that weight.", "These states are calculated without spin–orbit coupling, which would split Hg 5d and Te 5p.", "The remaining notes are on the crystal's structure and ground state.", "r²SCAN+rVV10 puts Cu's and Ag's filled d levels too high, so such a compound's gap is typically 0.6 to 1.1 eV too narrow, and can close."], "values": {"filled_shells": {"Ag 4d": {"electrons_per_atom": 9.8, "centre_eV": -4.02, "lower_mark_eV": -5.2, "upper_mark_eV": -2.2}, "Hg 5d": {"electrons_per_atom": 10.0, "centre_eV": -7.31, "lower_mark_eV": -7.6, "upper_mark_eV": -6.6}, "Ge 4s": {"electrons_per_atom": 1.3, "centre_eV": -10.44, "lower_mark_eV": -14.6, "upper_mark_eV": -6.2}, "Ge 4p": {"electrons_per_atom": 2.3, "centre_eV": null, "lower_mark_eV": null, "upper_mark_eV": -2.5}, "Te 5s": {"electrons_per_atom": 1.8, "centre_eV": -11.58, "lower_mark_eV": -12.3, "upper_mark_eV": -6.3}, "Te 5p": {"electrons_per_atom": 4.5, "centre_eV": -2.91, "lower_mark_eV": -6.0, "upper_mark_eV": -0.7}, "S 3p": {"electrons_per_atom": 4.8, "centre_eV": -3.72, "lower_mark_eV": -6.5, "upper_mark_eV": -1.3}}, "states_at_the_fermi_level_per_eV_per_atom": 0.01, "mean_states_per_eV_per_atom_in_ranges_from_the_fermi_level": {"−1.5 to 0 eV": 0.42, "−0.3 to 0 eV": 0.16, "0 to 0.3 eV": 0.006, "0 to 1.5 eV": 0.17}, "shares_at_the_fermi_level_percent": {"Te 5p": 81, "Ag 4d": 12, "S 3p": 2, "Hg 5d": 1, "the rest": 3}, "states_at_the_fermi_level_per_eV_per_atom_of_its_element": {"Ag 4d": 0.005, "Hg 5d": 0.001, "Ge 4s": 0.0, "Ge 4p": 0.0, "Te 5s": 0.0, "Te 5p": 0.034, "S 3p": 0.001}}, "structure": {"cell": {"a": 8.329, "b": 8.748, "c": 11.895}, "sites": [["Ag", "8b", 0.25, 0.25, 0], ["Hg", "4a", 0, 0, 0.2274], ["Ge", "4a", 0, 0, 0.7073], ["Te", "8c", 0, 0.2281, 0.8454], ["S", "8d", 0.2225, 0, 0.6]], "relaxed_in": "r²SCAN+rVV10", "starting_structure": "a calculated one from the Open Quantum Materials Database"}, "ground_state": {"method": "r²SCAN+rVV10", "program": "our DFT code", "energy_above_hull_meV_per_atom": 71, "magnetic_order": "none"}, "notes_on_the_results": {"notes": ["Part of Ge 4p lies far down, among the s bands, which pull its lower mark down to −13.1 eV, and can pull its centre too, which comes out at −6.16 eV, so neither is given as a value.", "Within 1.5 eV of the Fermi level the density of states, per eV and atom and averaged over about 0.1 eV, is highest (0.83) at the lower end of that range. Within 1.5 eV of the Fermi level it is lowest (0.005) at +0.10 eV."]}, "run_times": {"this_property": ["Our DFT code, r²SCAN+rVV10 single point with density of states (8 atoms, 7×7×7 k-mesh, 12×12×12 k-mesh for the density of states): 36 s on 16 vCPUs (AMD EPYC)."]}}